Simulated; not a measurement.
{"formula": "Mo3Si", "space_group": "Pm-3n", "property": "electron–phonon coupling and superconductivity", "method": {"name": "Harmonic phonons and their coupling to the electrons by linear response in r²SCAN, without spin–orbit coupling, and then the isotropic Eliashberg equations, with an assumed μ* of 0.13, the conventional value (arXiv:cond-mat/9604124), which we take at the phonons' root mean square energy", "program": "dft", "known_error": "In our tests on 39 superconductors it gave 0.3 to 5.5 times the measured transition temperature, and typically 1.3 times, on 20 its λ was typically 1.5 times the value inferred from experiment, and a few metals that hardly superconduct, or don't, got transitions of up to 12 K."}, "notes": ["The mesh of phonons stands for a supercell 15 Å wide. The electrons' smearing of 0.4 eV, with which the phonons were calculated, can hide a weak charge-density wave. For the sums over the Fermi surface, the phonons and their coupling were interpolated onto a much denser mesh.", "Our own script gets the gap at 0 K, which is Δ and not 2Δ, from the isotropic transition by Mitrović's fit, the coherence length from that gap, and the penetration depth from λ and the plasma energy, as means over directions for a crystal without defects."], "caution": "Some of these results are doubtful; see the notes after them.", "values": {"electron_phonon_coupling_lambda": 0.43, "lambda_by_the_element_that_moves": {"Mo": 0.38, "Si": 0.05}, "three_lowest_branches_share_of_lambda_percent": 9, "most_strongly_coupled_share_of_the_zone_that_gives_half_of_lambda_percent": 45, "superconducting_temperature_K": 0.77, "superconducting_temperature_at_other_mu_star_K": {"0.10": 1.6, "0.16": 0.29}, "superconducting_temperature_anisotropic_K": 0.85, "superconducting_temperature_by_mcmillans_formula_K": 0.86, "superconducting_temperature_by_allen_and_dynes_formula_K": 0.87, "superconducting_gap_meV": 0.12, "london_penetration_depth_nm": 40, "coherence_length_nm": 820, "sommerfeld_coefficient_with_phonon_enhancement_mJ_per_K2_per_mol_of_formula_units": 5.9, "states_of_both_spins_at_fermi_level_per_eV_per_atom": 0.44, "plasma_energy_eV": 5.8, "root_mean_square_fermi_speed_1e6_m_per_s": 0.66, "coupling_weighted_logarithmic_mean_phonon_energy_meV": 25, "coupling_weighted_root_mean_square_phonon_energy_meV": 27, "lambda_times_mean_square_phonon_energy_meV2": 310, "phonon_energy_below_which_half_of_lambda_lies_meV": 25, "highest_phonon_energy_meV": 44}, "structure": {"cell": {"a": 4.885}, "sites": [["Mo", "6c", 0.25, 0, 0.5], ["Si", "2a", 0, 0, 0]], "relaxed_in": "r²SCAN", "starting_structure": "a measured one from the Crystallography Open Database"}, "measured": ["The measured superconducting critical temperature is 1.3 K (quoted by Alekseevskiĭ, Soviet Physics Uspekhi, 1968)."], "ground_state": {"method": "r²SCAN", "program": "dft", "energy_above_hull_meV_per_atom": 0, "magnetic_order": "none"}, "notes_on_the_results": {"notes": ["The anisotropic transition temperature is from equations that let the gap vary over the Fermi surface, and follow the density of states away from the Fermi level. At a quarter of that temperature, the middle 90% of the states at the Fermi level have gaps of 0.102 to 0.152 meV, a spread of 40% of their mean. With a transition under 1 K, that spread is unsure, and isn't among the values.", "With an eighth of the points on the mesh for the Fermi surface, λ comes out 5% lower, and the transition 0.2 K lower. The full mesh's density of states is within 3% of the converged one. The phonons' own mesh wasn't refined. The phonons were calculated directly at none of the wavevectors that would double the primitive cell, so an instability there could be missed."]}, "run_times": {"this_property": ["r²SCAN single point, 2 runs (8 atoms): 5 s (5×5×5 k-mesh) and 9 s (686 k-points) on 4 vCPUs (AMD EPYC).", "r²SCAN relaxation (8 atoms, 500 k-points, 3 steps): 8 s on 4 vCPUs (AMD EPYC).", "r²SCAN DFPT electron–phonon coupling with its ground state, Boltzmann resistivity and Eliashberg equations (8 atoms, 6×6×6 k-mesh, 3×3×3 q-mesh, 18×18×18 fine k- and q-mesh): 33 min on 16 vCPUs (AMD EPYC).", "Together these used 8.9 vCPU-hours."]}}